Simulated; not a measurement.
{"formula": "La3Ag2Ga", "space_group": "P-3m1", "property": "orbital make-up of the electronic states", "method": {"name": "r²SCAN, with Löwdin's projections of the states", "program": "our DFT code", "known_error": "In our tests on 61 crystals, our DFT code and VASP agreed within 0.05 eV on a centre and 1 point on a share nine times in ten, but another choice of orbitals often changes a share by 10 to 60% of itself, and typically moves a centre by 0.1 eV, or by 0.3 for an early metal's d and 0.7 for a metal's p."}, "notes": ["Our DFT code projects the states on free atoms' orbitals, made orthogonal by Löwdin's method, and our own script averages over energy, so counts and shares are approximate.", "A shell's centre is the mean energy of the middle 80% of its filled states, over all its element's atoms, and its marks are the means around their 10% and 90% points. Its count includes its share of the bonds, so a formally empty shell has one too.", "Energies are from the Fermi level, and states are counted down to −12 eV, or −17 for La 5d, Ga 4s and Ga 4p. A shell may have gaps between its marks, so its centre is a mean and needn't be a level. Weight in a distant band can pull a mark far out, and the centre too.", "Densities of states are of both spins, and are converged to about 5%, except beside narrow peaks and in dips. Those at the Fermi level are averaged over about 0.1 eV, so beside a steep edge they take in its tail.", "The rest of the states lies in shells that aren't named, such as most elements' outer s, or in no orbital, as between the atoms. Most metals' empty p shells aren't projected on, so their neighbours' counts and shares take in part of that weight.", "The d shell of La is wide enough to take in part of the neighbours' states, so its weight in the filled states and at the Fermi level can be too high.", "The f shell of La is empty in the free atom, so its count is mixed in from other states, and its weight in the filled states and at the Fermi level depends much on the projection."], "caution": "The crystal's structure or ground state is in some doubt; see the notes after the results.", "values": {"filled_shells": {"La 5d": {"electrons_per_atom": 2.2, "centre_eV": -1.8, "lower_mark_eV": -5.2, "upper_mark_eV": -0.2}, "La 4f": {"electrons_per_atom": 0.1, "centre_eV": -1.35, "lower_mark_eV": -5.0, "upper_mark_eV": -0.2}, "Ag 4d": {"electrons_per_atom": 9.7, "centre_eV": -5.07, "lower_mark_eV": -5.3, "upper_mark_eV": -4.8}, "Ga 4s": {"electrons_per_atom": 1.3, "centre_eV": -5.87, "lower_mark_eV": -6.3, "upper_mark_eV": -4.0}, "Ga 4p": {"electrons_per_atom": 2.2, "centre_eV": -1.27, "lower_mark_eV": -3.1, "upper_mark_eV": -0.4}}, "states_at_the_fermi_level_per_eV_per_atom": 0.88, "mean_states_per_eV_per_atom_in_ranges_from_the_fermi_level": {"−1.5 to 0 eV": 0.74, "−0.3 to 0 eV": 0.72, "0 to 0.3 eV": 1.14, "0 to 1.5 eV": 1.22}, "shares_at_the_fermi_level_percent": {"La 5d": 70, "Ga 4p": 9, "La 4f": 6, "Ag 4d": 3, "Ga 4s": 1, "the rest": 11}, "states_at_the_fermi_level_per_eV_per_atom_of_its_element": {"La 5d": 1.22, "La 4f": 0.11, "Ag 4d": 0.086, "Ga 4s": 0.042, "Ga 4p": 0.46}}, "structure": {"cell": {"a": 5.38, "c": 13.201}, "sites": [["La", "2c", 0, 0, 0.2477], ["La", "2d", "1/3", "2/3", 0.0834], ["La", "2d", "1/3", "2/3", 0.5868], ["Ag", "1a", 0, 0, 0], ["Ag", "1b", 0, 0, 0.5], ["Ag", "2d", "1/3", "2/3", 0.3362], ["Ga", "2d", "1/3", "2/3", 0.8341]], "relaxed_in": "r²SCAN", "starting_structure": "a calculated one from the Alexandria database"}, "ground_state": {"method": "r²SCAN", "program": "our DFT code", "energy_above_hull_meV_per_atom": 19, "magnetic_order": "ferromagnetic", "kind_of_order_is_decided_in_this_method": false}, "notes_on_the_results": {"notes": ["Within 1.5 eV of the Fermi level the density of states, per eV and atom and averaged over about 0.1 eV, is highest (2.56) at the upper end of that range. Within 1.5 eV of the Fermi level it is lowest (0.49) at the lower end of that range.", "The remaining notes are on the crystal's structure and ground state.", "The magnetic order is undecided, since the lowest states are too close to rank with confidence. DFT often gives a metal weak moments that the real one lacks, so this one's may not be real."]}, "run_times": {"this_property": ["Our DFT code, r²SCAN single point with density of states (12 atoms, 192 k-points, 980-point k-mesh for the density of states, spin-polarised): 96 s on 16 vCPUs (Intel Xeon)."]}}